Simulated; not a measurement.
{"formula": "Li4HfRuO6", "space_group": "C2", "property": "effective masses", "method": {"name": "r²SCAN without spin–orbit coupling or phonons, as the bare bands' conductivity masses, averaged over each edge's carriers at 300 K", "program": "The DFT code and BoltzTraP2 26.3.1"}, "notes": ["A carrier's mass is the harmonic mean over directions.", "The distance to the next band is the least at one k-point, among the states within 0.1 eV of the edge.", "The moments are held in their order, which a real crystal may have lost at 300 K. Another order, even of nearly the same energy, can halve or double a heavy mass.", "Values are capped at 50 mₑ. A heavier mass is only rough, and the interpolation's noise can make it far too light.", "The remaining notes are on the crystal's structure and ground state.", "The magnetic orders were compared without spin–orbit coupling, which is strong on Ru, and can change which is lowest.", "r²SCAN can choose the wrong magnetic order, or give one to a crystal that really has none."], "caution": "Some of these results are doubtful; see the notes after them.", "values": {"electron_mass_mₑ": 4.0, "electron_masses_by_direction_mₑ": {"along b": 2.3, "along a": 3.2, "normal to the ab plane": "over 50"}, "electron_density_of_states_mass_mₑ": 4.6, "effective_density_of_conduction_states_at_300_K_per_cm3": 2.5e+20, "distance_to_the_next_conduction_band_of_its_spin_eV": 0.12, "hole_mass_mₑ": 5.8, "hole_masses_by_direction_mₑ": {"along a": 2.2, "along b": 23, "normal to the ab plane": "over 50"}, "hole_density_of_states_mass_mₑ": 7.5, "effective_density_of_valence_states_at_300_K_per_cm3": 5.2e+20, "distance_to_the_next_valence_band_of_its_spin_eV": 0.6}, "structure": {"cell": {"a": 5.194, "b": 8.987, "c": 5.173, "beta": 109.26}, "sites": [["Li", "2a", 0, 0, 0], ["Li", "2a", 0, 0.3141, 0], ["Li", "2a", 0, 0.6855, 0], ["Li", "2b", 0, 0.1657, 0.5], ["Hf", "2b", 0, 0.4972, 0.5], ["Ru", "2b", 0, 0.8338, 0.5], ["O", "4c", 0.2306, 0.6693, 0.7358], ["O", "4c", 0.2465, 0.8351, 0.2634], ["O", "4c", 0.2439, 0.9859, 0.7376]], "relaxed_in": "r²SCAN", "starting_structure": "a calculated one from the Open Quantum Materials Database"}, "ground_state": {"method": "r²SCAN", "program": "dft", "energy_above_hull_meV_per_atom": 34, "magnetic_order": "antiferromagnetic"}, "notes_on_the_results": {"notes": ["Electrons: 2.30 mₑ along b, 3.17 along a and 2700 normal to the ab plane, with a harmonic mean of 4.00. Their density-of-states mass, with all bands and valleys, is 4.64 mₑ. At the edge's own wavevector, the next band of its spin lies 0.21 eV higher. Among the states within 0.1 eV of the edge, that vertical distance falls to about 0.12 eV.", "Holes: 2.19 mₑ along a, 23.4 along b and 57 normal to the ab plane, with a harmonic mean of 5.80. Their density-of-states mass, with all bands and valleys, is 7.53 mₑ. At the edge's own wavevector, the next band of its spin lies 0.68 eV lower. Among the states within 0.1 eV of the edge, that vertical distance falls to about 0.60 eV.", "The gap of these bands, 0.26 eV, is well under HSE06's, 1.76, but HSE06 can overstate the gaps of such compounds, so either may be the nearer.", "The real crystal may be a metal, without these band edges.", "The magnetic cell is twice as large as the crystal's primitive cell. That folds the bands, so the next band can be the same one, brought from another wavevector.", "The remaining notes are on the crystal's structure and ground state.", "Without a U, the gap in r²SCAN of a compound with moments on an open d shell can be several times too narrow."], "on_the_method": {"known_error": "We have no test on magnets or on bands as narrow as its electrons' and holes', whose masses depend strongly on the functional, and whose real carriers often hop as small polarons."}}, "run_times": {"this_property": ["r²SCAN single point with band energies, 4 runs (24 atoms, 384 k-points, spin-polarised): from 1.9 min to 3.1 min (both of those: bands at 320 k-points) on 16 vCPUs (Intel Xeon), summing to 9.0 min.", "BoltzTraP2, band interpolation and Boltzmann transport (24 atoms, 6 bands, 259 irreducible k-points): 4 s on 4 vCPUs (Intel Xeon).", "Together these used 2.4 vCPU-hours."]}}